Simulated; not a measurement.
{"step": "RuH(PF3)3* → Ru(PF3)3* + H*", "face": "RuAl(110)", "about": "Part of a network of reactions for the thermal atomic layer deposition of RuAl on itself. The slab was cut from the crystal at rev-vdW-DF2's lattice (a = 2.993 Å), and is 6.3 Å thick, with its lowest 50% of atoms held and Al and Ru outermost. In rev-vdW-DF2 its surface energy is 42% above that of the lowest face that was tried, (100), at chemical potentials midway between those of the film's equilibria with its two neighbouring solids. In rev-vdW-DF2's tests of this slab with Cl, CO and an adatom, a finer k-mesh than the energies' moved an energy of adsorption by up to 0.007 eV (0.4%), a wider cell (where the site was the same) by 0.01 eV (0.6%), and more held layers by 0.05 eV (2.7%), where the percentages are of those energies' mean size. The clean slab has no moment in rev-vdW-DF2, but r²SCAN+rVV10 has a magnetic state that is 1 meV an atom lower, which isn't used.", "method": "Plane-wave PAW DFT in our DFT code. rev-vdW-DF2 made the structures and vibrations, from starts that learned potentials proposed, and r²SCAN+rVV10, optB88-vdW and RPBE are single points on those structures. optB88-vdW is close kin to rev-vdW-DF2, so their agreement shows little, and RPBE has no dispersion, so it binds large fragments too weakly. A star marks what is adsorbed. Each fragment is alone in its cell on a clean face, where a film that grows is crowded and rough. Energies are electronic, with no zero-point energy unless they say so. The slab is Al56Ru56, with its lowest 56 atoms held, in a cell of 1.77 nm² by 25 Å, with a dipole correction. Its k-mesh is 2×2 shifted for structures and 3×3 shifted for energies, which are extrapolated from a Gaussian smearing of 0.2 eV. Each energy had a search for lower electronic states. rev-vdW-DF2's also tested for a magnet, and the other methods have spin only where it found one. Wavenumbers are with the slab held still, so by the reduced mass the stretch of a bond to one of its atoms is too low, by up to about half where that atom is much the lighter. Reactants and products are each at their lowest found, and apart, from runs that aren't among those timed here. Atoms count as bonded within 1.22 times the sum of their covalent radii plus 0.1 Å, and hollows of different stacking aren't told apart.", "search": "The learned potential PET-MAD began 18 scans and 40 guesses with the bonds half made, and refined the lowest, which it also tried at 24 other places. Another learned potential climbed from 32 copies of the lowest tops. DFT tried 3 of the lowest paths, and a lower one may exist. Moves between sites and conformers are taken to be faster than the step. One calculator jumped between all these structures, which is the likely cause of any warning on its trajectory's energy.", "known_errors": ["Against 15 barriers of small molecules on Ru, Rh, Ir and NiAl, derived from measurements (three are those of functionals that match molecular beams, one of them RPBE), the mean absolute error was 0.41 eV (46% of the mean size) in rev-vdW-DF2, 0.50 (55%) in r²SCAN+rVV10, 0.35 (39%) in optB88-vdW and 0.16 (18%) in RPBE. On average rev-vdW-DF2 put the 7 from the gas 0.56 eV (77%) too low, the 5 splittings on the surface 0.29 eV (31%) too low and the 3 recombinations 0.28 eV (22%) too high. In rev-vdW-DF2, 29 differences between them of over 0.2 eV (0.87 on average) were 58% off, and 86% had the right sign. So rev-vdW-DF2 missed our pass mark (0.2 eV and 25%, with differences under 50% off and 85% right in sign). RPBE met it. Trends between faces are barely tested. No measured case had a halogen, a precursor or a large ligand, or was on Mo or a silicide.", "In all 26 whole reactions that were checked against tabulated enthalpies (of metal halides, carbonyls and RuO₄), all four methods put the way from the gaseous precursor to the film too far uphill, by a mean 1.6 to 1.9 eV a molecule (47% to 57% of the mean size). Their spread doesn't show this error, and how it's shared among the steps is unknown.", "A random 162 steps were searched again on PET-MAD alone, about three times as hard and from another seed. In rev-vdW-DF2 its top was over 0.1 eV lower (about 14% of a typical barrier) in 24, and that much higher in 11. Only 10 of the lower ones were converged saddles that lead to the products, and those were at most 0.5 eV lower.", "As a test of the program alone, VASP made r²SCAN+rVV10 single points on the same structures for 1099 steps of smaller fragments without spin. Its barriers differed from our DFT code's by a mean 0.004 eV (0.6% of their mean size), and by at most 0.03."], "outcome": "The top is a saddle that was converged on DFT's forces, with a negative curvature along its mode. DFT relaxations from its two sides gave the structures before and after it. Those could stop at 0.05 eV/Å, so either may be a shelf and no true minimum.", "top_above_the_reactants_eV": {"rev-vdW-DF2": 0.01, "r²SCAN+rVV10": -0.01, "optB88-vdW": 0.02, "RPBE": 0.04, "range": "0.05 eV, of values near zero (0.03 eV without RPBE)"}, "reaction_energy_eV": {"rev-vdW-DF2": -0.22, "r²SCAN+rVV10": -0.36, "optB88-vdW": -0.2, "RPBE": -0.15, "range": "0.21 eV, 90% of their mean size (0.16 eV without RPBE)", "signs": "agree"}, "rates": {"about": "By transition-state theory, at kT/h over the highest in free energy of the top and the two sides, with no tunnelling, diffusion or count of equivalent paths. Where two fragments meet, a constant is per site, and is to be multiplied by both coverages. The adsorbate's atoms vibrate harmonically on a rigid slab, with imaginary modes and those under 50 cm⁻¹ raised to that, which understates the entropy of what is loosely bound.", "°C": [200, 300, 400], "forward": {"rev-vdW-DF2_zero_point_change_to_the_top_eV": -0.04, "rev-vdW-DF2_prefactor_over_the_top_at_300_°C_per_s": "3.5e+12", "log10_rate_constant_per_s": {"rev-vdW-DF2": [12.8, 12.8, 12.8], "r²SCAN+rVV10": [13.0, 13.0, 12.9], "optB88-vdW": [12.7, 12.7, 12.7], "RPBE": [12.5, 12.6, 12.6], "range": [0.5, 0.4, 0.3], "range_without_RPBE": [0.3, 0.3, 0.2]}}, "backward": {"rev-vdW-DF2_zero_point_change_to_the_top_eV": -0.03, "rev-vdW-DF2_prefactor_over_the_top_at_300_°C_per_s": "7.1e+12", "log10_rate_constant_per_s": {"rev-vdW-DF2": [10.7, 11.1, 11.4], "r²SCAN+rVV10": [9.4, 10.1, 10.5], "optB88-vdW": [10.8, 11.2, 11.4], "RPBE": [11.1, 11.5, 11.7], "range": [1.7, 1.4, 1.2], "range_without_RPBE": [1.4, 1.1, 0.9]}}}, "in_rev-vdW-DF2": {"apart": {"RuH(PF3)3*": "Ru to 2 Al and 2 Ru; H to 1 Ru", "Ru(PF3)3*": "Ru to 2 Al and 2 Ru; P to 1 Ru", "H*": "H to 2 Ru"}, "along_the_path": {"before": {"eV_against_the_top_on_the_structures_mesh": 0.0, "parting_Ru1–H14_Å": 1.85, "bonded": "Ru to 2 Al and 2 Ru; H to 1 Ru"}, "top": {"eV_against_the_top_on_the_structures_mesh": 0.0, "parting_Ru1–H14_Å": 2.03, "bonded": "Ru to 2 Al and 2 Ru; H to 1 Ru"}, "after": {"eV_against_the_top_on_the_structures_mesh": -0.16, "parting_Ru1–H14_Å": 3.32, "bonded": "Ru to 2 Al and 2 Ru; H to 1 Al and 2 Ru"}}, "at_the_top": {"bonds_to_the_slab_Å": {"Ru1–Al(s)": [2.58, 2.66], "Ru1–Ru(s)": [2.89, 2.96], "H14–Ru(s)": [1.79]}, "own_bonds_Å": {"Ru1–P3": 2.21, "F2–P3": 1.58, "P3–F4": 1.59, "P3–F5": 1.59, "Ru1–P7": 2.19, "F6–P7": 1.6, "P7–F8": 1.59, "P7–F9": 1.61, "Ru1–P11": 2.2, "F10–P11": 1.58, "P11–F12": 1.59, "P11–F13": 1.59}, "bader_charge_e": -1.08, "bader_charges_e": {"Ru1": -0.47, "F2": -0.79, "P3": 2.34, "F4": -0.81, "F5": -0.81, "F6": -0.81, "P7": 2.25, "F8": -0.79, "F9": -0.81, "F10": -0.79, "P11": 2.35, "F12": -0.81, "F13": -0.81}, "work_function_eV": {"clean": 4.91, "with_it": 5.33}, "d_band_centre_of_the_bonded_atoms_when_clean_eV": -0.83, "largest_move_of_a_slab_atom_Å": 0.13, "wavenumbers_cm-1": "14 21 32 38 44 46 51 63 64 66 75 105 163 169 181 191 206 210 234 286 299 311 315 335 352 358 369 383 484 489 502 689 716 765 767 773 789 795 805 809 851 1209", "structure_Å": "Ru1 0.00 0.00 2.06; F2 -1.71 0.49 4.79; P3 -1.73 0.73 3.22; F4 -2.13 2.26 3.28; F5 -3.19 0.14 2.98; F6 1.44 -2.94 2.93; P7 0.14 -2.03 2.88; F8 -0.10 -2.08 4.45; F9 -0.94 -3.20 2.58; F10 1.48 0.60 4.93; P11 1.60 0.77 3.36; F12 3.09 0.23 3.23; F13 1.95 2.32 3.36; H14 0.07 1.81 1.15; Al(s) 1.23 0.69 -0.10; Al(s) -1.34 -1.00 -0.01; Ru(s) -1.32 1.60 0.04; Ru(s) 1.12 -1.87 0.06"}}, "notes": ["Whatever has over nine atoms other than H is in a wider cell than the rest. Each energy is taken against its own cell's clean slab."], "doubts": ["Some of these results are doubtful; see the notes after them."], "notes_on_the_results": {"doubts": ["On a rigid slab the saddle has no imaginary mode, so its lowest one is left out of the rates."]}, "run_times": ["a search for a fragment's poses with the learned potential PET-MAD (126 atoms): 1,053 s on 16 vCPUs (AMD EPYC).", "a search for a step's saddles with the learned potential PET-MAD (126 atoms): 876 s on 16 vCPUs (AMD EPYC).", "rev-vdW-DF2 search for a saddle and its ends in our DFT code, with the learned potential PET-MAD choosing the steps, 2 runs (126 atoms): 966 to 1,393 s each on 16 vCPUs (AMD EPYC, Intel Xeon).", "rev-vdW-DF2 relaxation of a slab in our DFT code (112 atoms): 59 s on 16 vCPUs (Intel Xeon).", "rev-vdW-DF2 single point on a slab in our DFT code, with a search for lower electronic states, 3 runs (112 to 126 atoms): 43 to 1,091 s each on 16 vCPUs (AMD EPYC, Intel Xeon).", "r²SCAN+rVV10 single point on a slab in our DFT code, with a search for lower electronic states, 2 runs (112 to 126 atoms): 177 to 319 s each on 16 vCPUs (AMD EPYC).", "optB88-vdW single point on a slab in our DFT code, with a search for lower electronic states, 2 runs (112 to 126 atoms): 302 to 356 s each on 16 vCPUs (Intel Xeon).", "RPBE single point on a slab in our DFT code, with a search for lower electronic states, 2 runs (112 to 126 atoms): 69 to 128 s each on 16 vCPUs (AMD EPYC, Intel Xeon).", "searches for saddles and their ends with a learned potential, and not DFT (126 atoms): 22 s on one shared H100.", "rev-vdW-DF2 force constants of an adsorbate by finite differences in our DFT code, 3 runs (126 atoms): 735 to 1,587 s each on 16 vCPUs (AMD EPYC, Intel Xeon)."]}